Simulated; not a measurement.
{"formula": "ScWMn", "space_group": "Imma", "property": "a calculation that gave no result", "of": {"calculation": "magnetocrystalline anisotropy", "settings": {"functional": "r2SCAN", "self-consistent": false}}, "method": {"name": "magnetocrystalline anisotropy, for the crystal as relaxed in r²SCAN", "program": "dft"}, "notes": ["The remaining notes are on the crystal's structure and ground state.", "r²SCAN can give a metal moments that are too large, or that the real one lacks, and can choose the wrong order."], "structure": {"cell": {"a": 5.307, "b": 5.144, "c": 7.414}, "sites": [["Sc", "4e", 0, 0.25, 0.6249], ["W", "4a", 0, 0, 0], ["Mn", "4c", 0.25, 0.25, 0.25]], "relaxed_in": "r²SCAN", "starting_structure": "a calculated one from the Alexandria database"}, "ground_state": {"method": "r²SCAN", "program": "dft", "energy_above_hull_meV_per_atom": 115, "magnetic_order": "antiferromagnetic"}, "notes_on_the_results": {"notes": ["The anisotropy is not settled, since the spins' response to spin–orbit coupling comes out unstable. An unstable response may be the method's fault, or the calculated collinear order may be no minimum."]}, "run_times": {"this_calculation": ["r²SCAN single point with force-theorem magnetic anisotropy, stopped by an error, 3 runs (12 atoms, 245 k-points, spin-polarised): 25 to 67 s each on 16 vCPUs (AMD EPYC), summing to 2.4 min."]}}